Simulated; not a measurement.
{"formula": "NaYSiO4", "space_group": "Pnma", "property": "spontaneous polarisation and its reversal", "method": {"name": "the symmetry of the structure as r²SCAN relaxed it, within 0.03 Å", "program": "dft", "known_error": "A shallow polar well can be lost in this method, as that of SbSI, a real ferroelectric, was in our tests."}, "notes": ["The remaining notes are on the crystal's structure and ground state.", "The gap in r²SCAN is typically 20 to 30% too narrow, by our tests."], "caution": "The crystal's structure or ground state is in some doubt; see the notes after the results.", "structure": {"cell": {"a": 11.157, "b": 6.413, "c": 5.125}, "sites": [["Na", "4a", 0, 0, 0], ["Y", "4c", 0.2197, 0.25, 0.499], ["Si", "4c", 0.401, 0.25, 0.9367], ["O", "4c", 0.038, 0.25, 0.6698], ["O", "4c", 0.388, 0.25, 0.2498], ["O", "8d", 0.1704, 0.552, 0.2971]], "relaxed_in": "r²SCAN", "starting_structure": "a measured one from the Crystallography Open Database"}, "values": {"spontaneous_polarisation_μC_per_cm2": 0}, "ground_state": {"method": "r²SCAN", "program": "dft", "energy_above_hull_meV_per_atom": 0, "magnetic_order": "none"}, "notes_on_the_results": {"notes": ["The polar starting structure relaxes into one that isn't polar, and so has nothing to reverse.", "The remaining notes are on the crystal's structure and ground state.", "The crystal's relaxation began in space group Pna2_1 with 28 atoms in the primitive cell, and ended within 0.03 Å of the higher symmetry of space group Pnma.", "Learned potentials relaxed some other structures of this formula and put them higher, and DFT didn't calculate them, so one may still be lower."]}}